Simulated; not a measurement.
{"formula": "Ni4IrPd", "space_group": "P4/mmm", "property": "relaxed structure and formation energy", "method": {"name": "r²SCAN", "program": "dft", "known_error": "On magnetic metals in our tests, it missed measured formation enthalpies by 0.08 eV per atom and volumes by 2% on average. Its competing phases and elements may have used any of our builds. Put on one zero, their energies agreed within 0.13 meV per atom in nine of ten, but about one magnetic run in fifty ended in another state."}, "notes": ["A learned potential took the relaxation's first steps, and DFT finished it. No distortion of lower symmetry was looked for, except any that an order of spins or orbitals brings, so the crystal may be unstable against one.", "The values with spin–orbit coupling rest on a further run, with no atom moved and the spins started along c. All the others leave it out.", "The hull is built from a list of measured and predicted phases of these elements, in the same method. Most of those were relaxed by a learned potential and then loosely by DFT, which in a few left the potential's cell as it was.", "In our tests the cohesive energies of 22 transition metals missed by 0.4 eV per atom on average, and a compound carries its elements' errors in proportion.", "The states at the Fermi level are averaged over about 0.1 eV.", "A label such as Ni1 counts that element's sites, in the structure's order.", "The formation energy is relative to ferromagnetic fcc Ni, fcc Ir and fcc Pd (ferromagnetic in r²SCAN, unlike the real metal; the moments lower that metal by about 10 meV per Pd atom).", "Our list of phases has no other structure of this formula, so none was compared.", "r²SCAN can give a metal moments that are too large, or that the real one lacks, and can choose the wrong order."], "structure": {"cell": {"a": 2.616, "c": 10.575}, "sites": [["Ni", "2g", 0, 0, 0.3249], ["Ni", "2h", 0.5, 0.5, 0.1711], ["Ir", "1a", 0, 0, 0], ["Pd", "1d", 0.5, 0.5, 0.5]], "relaxed_in": "r²SCAN", "before_relaxation": {"source": "a calculated one from the Alexandria database", "space_group": "P4/mmm", "cell": {"a": 2.641, "c": 10.661}, "sites": [["Ni", "2g", 0, 0, 0.3236], ["Ni", "2h", 0.5, 0.5, 0.1688], ["Ir", "1a", 0, 0, 0], ["Pd", "1d", 0.5, 0.5, 0.5]]}}, "values": {"formation_energy_eV_per_atom": 0.057, "energy_above_hull_meV_per_atom": 69, "cohesive_energy_eV_per_atom": 4.92, "band_gap_eV": 0.0, "states_at_fermi_level_per_eV_per_atom": 1.39, "unenhanced_sommerfeld_coefficient_mJ_per_K2_per_mol_of_atoms": 3.28, "density_g_per_cm3": 12.24, "volume_Å3_per_atom": 12.06, "magnetic_order": "ferromagnetic", "kind_of_order_is_decided_in_this_method": true, "net_moment_μB_per_formula_unit": 3.96, "formation_energy_with_spin_orbit_eV_per_atom": 0.052, "band_gap_with_spin_orbit_eV": 0.0, "states_at_fermi_level_with_spin_orbit_per_eV_per_atom": 1.41, "dimensions_of_bonding": 3, "is_polar": false, "nearest_neighbours_Å": {"Ni–Ni": 2.46, "Ni–Ir": 2.59, "Pd–Pd": 2.62}, "neighbours": {"Ni1": "8 Ni (4 at 2.46 and 4 at 2.62 Å) and 4 Pd at 2.62 Å [cuboctahedron]", "Ni2": "8 Ni (4 at 2.46 and 4 at 2.62 Å) and 4 Ir at 2.59 Å [cuboctahedron]", "Ir": "8 Ni at 2.59 Å and 4 Ir at 2.62 Å [cuboctahedron]", "Pd": "4 Pd at 2.62 Å and 8 Ni at 2.62 Å [cuboctahedron]"}, "lowest_mixture_of_other_formulas": [{"formula": "Ni", "share_of_atoms": 0.444}, {"formula": "NiIr", "space_group": "I4_1/amd", "share_of_atoms": 0.333, "formation_energy_eV_per_atom": -0.021, "structure_is_from": "Alexandria"}, {"formula": "NiPd3", "space_group": "P4/mmm", "share_of_atoms": 0.222, "formation_energy_eV_per_atom": -0.023, "structure_is_by_analogy": true}], "energy_above_that_mixture_meV_per_atom": 69}, "run_times": {"relaxation_and_ground_state": ["The learned potential PET-OMat, first guess at the structure, which DFT may not use (6 atoms): 12 s on 4 vCPUs (AMD EPYC).", "r²SCAN single point, 17 runs: from 9 s (6 atoms, 676 k-points, light settings) to 34 s (6 atoms, 1,176 k-points, spin-polarised) on 4 vCPUs, summing to 6.3 min.", "r²SCAN single point, 7 runs (12 atoms, spin-polarised, light settings): from 14 s (324 k-points) to 24 s (392 k-points) on 16 vCPUs (AMD EPYC), summing to 2.3 min.", "r²SCAN relaxation, 3 runs (spin-polarised, 6 steps): from 9 s (6 atoms, 512 k-points) to 18 s (12 atoms, 256 k-points) on 16 vCPUs (AMD EPYC), summing to 39 s.", "r²SCAN single point, 4 runs (12 atoms, 324 k-points, spin-polarised, light settings): 3.1 to 6.6 min each on 4 vCPUs, summing to 18 min.", "r²SCAN single point, 5 runs (12 atoms, spin-polarised, light settings): from 28 s (384 k-points) to 63 s (324 k-points) on 16 vCPUs (AMD EPYC), summing to 3.6 min.", "r²SCAN single point with band energies (6 atoms, 1,176 k-points, bands at 275 k-points, spin-polarised): 11 s on 16 vCPUs (AMD EPYC).", "r²SCAN single point with density of states (6 atoms, 363 k-points, 2,904-point k-mesh for the density of states, spin-polarised): 12 s on 16 vCPUs (AMD EPYC).", "r²SCAN+SOC single point with density of states (6 atoms, 363 k-points, 2,904-point k-mesh for the density of states): 35 s on 16 vCPUs (AMD EPYC).", "Together these used 3.7 vCPU-hours."]}}